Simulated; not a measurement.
{"material": "amorphous SiO₂/largely crystalline HfO₂ with an oxide layer of 50% Bi and 50% Sn, at 3.6×10¹⁴ cations/cm²", "family": "thinner and thicker dipole layers between amorphous silica and largely crystalline hafnia", "design": {"dopant": "Bi", "codopant": "Sn", "share": 50, "cations": 4}, "added_cations_1e14_per_cm2": {"Bi": 1.81, "Sn": 1.81}, "method": "Learned potentials made this structure. NEP89 quenched the two films, and PET-MAD relaxed them, and then, with every mass set to 25 u, melted the middle of the stack at 5000 K, held it at 3200 K for 4.5 ps, cooled it to 1400 K in 9 ps and then to 100 K, and relaxed it. r²SCAN at 500 eV (PAW, Γ point, dipole correction) then relaxed it for up to 12 steps, towards 0.12 eV/Å. Atoms tagged 0 stayed where the potentials put them, and those tagged 2 moved as one body. The undoped stacks' and crystalline oxides' values were calculated beforehand in the DFT code, with the same PAW files. A threshold shift is the vacuum step of a blank, which is the same stack with a layer of HfO₂, less this stack's. The blank's layer has as many cations as this one. What HSE06 adds to the blank is taken from a blank with eight. No cell was tested for whether bonds still join the silica to the hafnia.", "check_against_measurements": "At this dose the method failed its check. With La, Al and Y, mean shifts from the blank were 0.165 V off, where predicting no shift gives 0.166, though the three came out in the measured order. From the stack with no layer, which wasn't the check's zero, they were 0.05 V off. The measured values were interpolated or scaled from other doses, and the other elements and quantities are unchecked at this one. No measured shift was compared for Bi. No measured shift was compared for Sn.", "limits": "There is no silicon channel, gate metal or fixed charge, and the layer was put at the interface by hand. The potentials have no explicit long-range electrostatics. PET-MAD's energies favour large dipoles more than r²SCAN's do, so it probably exaggerates differences between layers. The slab's free faces can set its gap. The melt's height is fixed by an assumed volume for each oxide, which the added thickness mostly repeats.", "note": "This is one small glass. Its step scatters from glass to glass by 0.6 to 1.2 V, depending on the layer, so only the mean of many is a prediction. A state's shares are as the DFT code divides it among the atoms, and another division would give other shares.", "zero_of_the_shifts": "The blank only adds HfO₂ to HfO₂, which should shift nothing, yet its vacuum step lies 0.21 ± 0.05 V from that of the stack with no layer, for an unknown cause. So the zero of these shifts is unsure by about that much, and those from the blank were mostly more negative than the measured ones. This layer's mean shift is negative from the blank and positive from the stack with no layer, so the calculation doesn't show which way it moves a threshold.", "threshold_shift_of_all_cells_V": {"mean": -0.192, "standard_error": 0.061, "cells": 123, "mean_from_the_stack_with_no_layer": 0.01}, "r2SCAN": {"vacuum_step_hafnia_less_silica_eV": -2.392, "slab_gap_eV": 3.704, "highest_filled_state_shares": {"Si": 0.02, "O": 0.94, "Hf": 0.02, "Sn": 0.0, "Bi": 0.02}, "lowest_empty_state_shares": {"Si": 0.02, "O": 0.42, "Hf": 0.04, "Sn": 0.01, "Bi": 0.5}, "threshold_shift_V": 0.7, "largest_force_left_eV_per_angstrom": 1.001, "dopants": {"Bi": {"effective_coordination_number": 3.02, "oxygen_bond_angstrom": 2.163, "share_of_its_oxygens_on_Si": 0.67, "share_of_its_oxygens_on_Hf": 0.17}, "Sn": {"effective_coordination_number": 4.77, "oxygen_bond_angstrom": 2.01, "share_of_its_oxygens_on_Si": 0.22, "share_of_its_oxygens_on_Hf": 0.78}}, "Si_O_Si_bridges": 41, "oxygens_on_one_Si": 14, "O_O_bonds": 0}, "structure_from_the_learned_potentials": {"cell_angstrom": [10.5, 10.5, 28.0], "elements": "Si Si O O O Si O Si Si O O Si O O Si O O O O O O Si O O Si Si Si Si O O O Si O O O O Si O Si O O O O O Si O O O Si O O Si O Si O O Si O O O Si O Si O O O O O Si O Si O Hf O Hf O O O O O O O O O Hf Hf Hf Hf O O O O O O O Hf Hf Hf O O O O O Hf Hf O O O O Hf O Hf O O O Hf O Hf Hf O Hf O O Hf O O O O Hf Hf Hf O Hf O O O O O Hf O Hf O O O O Sn O Bi O Sn O O O O Bi", "tags": "11010011101110000100101101000010011000100000001101111100010111110011101111111111112121212122211211222122222122221212212212121221212111212111122211111111111", "positions_angstrom": [[7.962, 2.939, 16.261], [5.729, 7.525, 9.442], [6.332, 1.3, 5.127], [4.265, 2.382, 17.198], [5.314, 8.679, 8.335], [4.929, 1.329, 5.981], [2.499, 9.095, 11.557], [9.624, 3.531, 9.703], [2.685, 2.626, 12.21], [9.841, 3.925, 6.854], [9.129, 2.32, 10.635], [7.968, 1.577, 11.472], [2.13, 5.42, 9.823], [1.359, 10.039, 5.374], [8.41, 9.022, 7.321], [3.289, 8.158, 5.554], [5.456, 6.79, 6.35], [5.337, 2.063, 14.114], [3.045, 9.826, 7.567], [9.927, 9.384, 6.892], [4.495, 6.596, 9.957], [8.284, 3.799, 7.316], [1.637, 3.752, 11.764], [2.475, 2.352, 13.821], [10.483, 0.13, 6.019], [9.167, 8.273, 12.992], [7.74, 1.018, 5.902], [6.879, 6.454, 7.045], [4.402, 2.863, 6.061], [0.426, 1.409, 6.889], [10.157, 4.835, 10.507], [3.821, 6.833, 6.333], [3.861, 0.31, 5.291], [6.733, 2.539, 11.815], [9.48, 3.16, 16.695], [8.003, 7.577, 6.716], [0.567, 2.962, 7.28], [3.082, 6.84, 7.812], [1.16, 5.151, 11.089], [7.867, 2.301, 6.888], [8.279, 9.181, 8.913], [9.19, 0.723, 5.148], [6.716, 6.516, 8.664], [3.444, 5.372, 5.707], [4.472, 10.071, 8.34], [1.948, 3.514, 6.706], [4.581, 10.454, 12.379], [4.126, 10.453, 9.853], [2.856, 9.693, 5.936], [9.598, 0.674, 15.278], [8.711, 1.076, 12.82], [3.428, 5.801, 8.997], [6.515, 8.257, 10.653], [5.575, 3.036, 12.83], [8.104, 3.951, 8.908], [0.556, 2.949, 8.898], [3.469, 4.04, 6.656], [8.82, 6.692, 13.015], [7.447, 10.14, 6.683], [0.156, 8.56, 13.626], [1.34, 3.167, 14.655], [4.192, 3.159, 11.978], [9.214, 1.766, 14.174], [1.549, 2.998, 16.3], [3.98, 4.497, 8.161], [5.157, 0.792, 7.514], [10.45, 2.769, 13.959], [7.393, 0.276, 10.72], [3.388, 10.413, 11.284], [7.414, 4.981, 6.62], [7.811, 9.241, 10.452], [8.983, 8.815, 11.474], [7.64, 4.867, 19.077], [6.656, 6.78, 15.155], [5.796, 9.157, 17.652], [3.405, 5.011, 18.147], [9.51, 0.803, 18.54], [3.693, 7.031, 13.643], [8.194, 9.006, 14.081], [6.008, 4.539, 13.294], [8.927, 6.007, 18.37], [7.627, 9.453, 17.028], [2.325, 9.529, 22.864], [5.649, 8.048, 19.26], [2.323, 2.845, 21.339], [0.406, 3.136, 18.109], [5.823, 8.094, 21.344], [9.144, 9.312, 15.781], [4.073, 6.691, 20.858], [7.194, 1.676, 16.867], [9.325, 9.525, 22.869], [7.573, 9.213, 21.052], [2.323, 1.469, 22.811], [9.7, 8.367, 19.211], [0.786, 5.05, 17.86], [4.075, 0.18, 22.436], [2.018, 7.955, 13.056], [0.025, 7.041, 17.85], [2.324, 6.72, 22.814], [0.574, 9.212, 21.048], [0.576, 6.692, 20.857], [2.751, 9.412, 14.774], [0.573, 3.963, 21.046], [5.824, 2.846, 21.339], [7.575, 0.178, 22.437], [2.321, 4.278, 22.865], [7.572, 6.693, 20.858], [2.288, 7.877, 19.117], [4.072, 1.442, 20.855], [7.574, 5.429, 22.437], [0.576, 1.441, 20.853], [9.324, 2.845, 21.338], [0.423, 9.15, 17.095], [5.825, 4.274, 22.868], [5.801, 0.264, 18.915], [4.073, 5.429, 22.44], [7.575, 1.441, 20.854], [2.282, 5.145, 16.38], [0.574, 5.428, 22.436], [9.324, 6.716, 22.812], [7.519, 1.305, 18.751], [4.074, 3.963, 21.051], [2.184, 10.482, 18.303], [9.324, 8.095, 21.343], [1.797, 7.049, 16.504], [4.077, 9.215, 21.047], [9.324, 1.465, 22.807], [4.302, 7.797, 17.037], [2.325, 8.095, 21.342], [3.774, 1.188, 18.614], [0.575, 0.18, 22.435], [7.125, 4.231, 16.875], [2.579, 9.006, 16.695], [4.278, 4.896, 15.772], [5.823, 9.523, 22.873], [6.214, 2.968, 19.169], [9.324, 4.276, 22.866], [7.987, 2.769, 14.652], [4.012, 6.796, 18.794], [5.817, 5.571, 18.659], [0.348, 10.013, 18.998], [5.825, 1.463, 22.806], [7.574, 3.963, 21.049], [5.821, 6.714, 22.814], [1.543, 4.776, 14.564], [5.119, 5.954, 14.303], [1.247, 6.418, 12.065], [8.496, 5.785, 14.833], [4.239, 10.292, 16.98], [5.141, 4.064, 17.481], [2.451, 1.238, 11.422], [9.498, 7.254, 16.087], [2.176, 2.538, 19.145], [9.075, 3.223, 19.241], [4.879, 0.049, 14.384]]}, "structure_after_r2SCAN": {"cell_angstrom": [10.5, 10.5, 28.0], "elements": "Si Si O O O Si O Si Si O O Si O O Si O O O O O O Si O O Si Si Si Si O O O Si O O O O Si O Si O O O O O Si O O O Si O O Si O Si O O Si O O O Si O Si O O O O O Si O Si O Hf O Hf O O O O O O O O O Hf Hf Hf Hf O O O O O O O Hf Hf Hf O O O O O Hf Hf O O O O Hf O Hf O O O Hf O Hf Hf O Hf O O Hf O O O O Hf Hf Hf O Hf O O O O O Hf O Hf O O O O Sn O Bi O Sn O O O O Bi", "tags": "11010011101110000100101101000010011000100000001101111100010111110011101111111111112121212122211211222122222122221212212212121221212111212111122211111111111", "positions_angstrom": [[8.015, 2.709, 16.147], [5.71, 7.518, 9.433], [6.332, 1.3, 5.127], [4.246, 1.903, 16.939], [5.314, 8.679, 8.335], [4.929, 1.329, 5.981], [2.518, 9.285, 11.718], [9.621, 3.504, 9.704], [2.848, 2.754, 12.132], [9.841, 3.925, 6.854], [9.135, 2.265, 10.61], [7.915, 1.588, 11.423], [2.101, 5.416, 9.796], [1.359, 10.039, 5.374], [8.41, 9.022, 7.321], [3.289, 8.158, 5.554], [5.456, 6.79, 6.35], [5.61, 2.352, 14.176], [3.045, 9.826, 7.567], [9.927, 9.384, 6.892], [4.483, 6.582, 9.952], [8.284, 3.799, 7.316], [1.745, 3.853, 11.838], [2.667, 2.268, 13.765], [10.483, 0.13, 6.019], [9.027, 8.218, 12.972], [7.74, 1.018, 5.902], [6.879, 6.454, 7.045], [4.402, 2.863, 6.061], [0.426, 1.409, 6.889], [10.157, 4.771, 10.558], [3.821, 6.833, 6.333], [3.861, 0.31, 5.291], [6.847, 2.74, 11.827], [9.51, 2.962, 16.619], [8.003, 7.577, 6.716], [0.567, 2.962, 7.28], [3.082, 6.84, 7.812], [1.153, 5.183, 11.088], [7.867, 2.301, 6.888], [8.279, 9.181, 8.913], [9.19, 0.723, 5.148], [6.716, 6.516, 8.664], [3.444, 5.372, 5.707], [4.472, 10.071, 8.34], [1.948, 3.514, 6.706], [4.577, 10.741, 12.481], [4.19, 10.398, 9.883], [2.856, 9.693, 5.936], [9.522, 0.478, 15.221], [8.574, 0.924, 12.738], [3.416, 5.798, 8.993], [6.463, 8.283, 10.642], [5.749, 3.301, 12.875], [8.104, 3.951, 8.908], [0.556, 2.949, 8.898], [3.469, 4.04, 6.656], [8.691, 6.633, 12.952], [7.447, 10.14, 6.683], [-0.0, 8.51, 13.642], [1.328, 2.856, 14.576], [4.327, 3.384, 12.079], [9.228, 1.529, 14.056], [1.562, 2.591, 16.188], [3.98, 4.497, 8.161], [5.157, 0.792, 7.514], [10.635, 2.239, 13.716], [7.273, 0.334, 10.635], [3.473, 10.531, 11.319], [7.414, 4.981, 6.62], [7.733, 9.289, 10.426], [8.866, 8.854, 11.494], [7.622, 4.434, 18.928], [6.519, 6.868, 15.426], [5.818, 8.587, 17.369], [3.359, 4.518, 18.026], [9.572, 0.484, 18.365], [3.539, 6.938, 13.681], [8.054, 8.856, 14.125], [6.099, 4.821, 13.421], [8.852, 5.629, 18.221], [7.674, 9.321, 17.107], [2.29, 9.023, 22.694], [5.613, 7.578, 19.042], [2.288, 2.339, 21.169], [0.39, 2.751, 18.036], [5.787, 7.588, 21.174], [9.158, 9.11, 15.732], [4.038, 6.184, 20.688], [7.246, 1.418, 16.687], [9.29, 9.019, 22.699], [7.538, 8.706, 20.882], [2.287, 0.963, 22.641], [9.655, 8.003, 19.086], [0.76, 4.684, 17.811], [4.04, -0.327, 22.266], [1.926, 8.004, 13.071], [-0.045, 6.673, 17.749], [2.288, 6.213, 22.644], [0.538, 8.706, 20.879], [0.541, 6.185, 20.688], [2.366, 9.172, 14.83], [0.538, 3.456, 20.876], [5.788, 2.34, 21.169], [7.539, -0.328, 22.267], [2.286, 3.771, 22.695], [7.537, 6.186, 20.688], [2.256, 7.373, 18.981], [4.037, 0.935, 20.685], [7.539, 4.923, 22.268], [0.541, 0.934, 20.683], [9.289, 2.338, 21.168], [0.405, 8.835, 17.036], [5.79, 3.767, 22.698], [5.769, -0.274, 18.718], [4.038, 4.923, 22.27], [7.54, 0.934, 20.684], [2.2, 4.814, 16.306], [0.539, 4.922, 22.266], [9.289, 6.21, 22.642], [7.484, 0.718, 18.49], [4.039, 3.457, 20.881], [2.251, 9.988, 18.317], [9.289, 7.588, 21.173], [1.666, 6.684, 16.398], [4.042, 8.709, 20.877], [9.288, 0.958, 22.637], [4.208, 7.257, 16.833], [2.29, 7.589, 21.172], [3.85, 0.701, 18.462], [0.539, -0.327, 22.265], [7.075, 3.927, 16.766], [2.516, 8.59, 16.651], [4.216, 4.598, 15.684], [5.788, 9.017, 22.703], [6.101, 2.412, 18.984], [9.289, 3.769, 22.696], [8.168, 2.702, 14.537], [3.989, 6.31, 18.651], [5.745, 5.063, 18.602], [0.348, 9.665, 18.917], [5.79, 0.957, 22.636], [7.539, 3.457, 20.879], [5.786, 6.208, 22.644], [1.343, 4.464, 14.543], [4.966, 6.038, 14.547], [1.17, 6.478, 12.019], [8.279, 5.704, 14.743], [4.256, 9.768, 16.85], [5.095, 3.6, 17.342], [2.623, 1.435, 11.249], [9.403, 7.029, 16.021], [2.192, 2.064, 19.0], [9.075, 2.845, 19.12], [4.324, 0.683, 14.503]]}, "run_times": ["melt and quench of 2 cells with the learned potential PET-MAD, 64 runs (155 atoms): 1,879 to 5,284 s each on 4 vCPUs (AMD EPYC, Intel Xeon).", "r²SCAN relaxation, 128 runs (155 atoms): 81 to 1,087 s each on 16 vCPUs (AMD EPYC, Intel Xeon).", "HSE06 single point, 4 runs (155 atoms): 502 to 830 s each on 16 vCPUs (AMD EPYC, Intel Xeon)."]}